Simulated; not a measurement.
{"formula": "BiScO4", "space_group": "Cmmm", "property": "Seebeck coefficient against doping and temperature", "of": {"carriers": "electrons"}, "method": {"name": "Boltzmann equation at a constant relaxation time, on HSE06's bands with spin–orbit coupling, as our own script fitted them to its levels and r²SCAN's", "program": "The DFT code and BoltzTraP2 26.3.1", "known_error": "In our tests on 16 doped crystals with gaps under 1 eV in r²SCAN, it missed 66 measured coefficients by 20 μV/K in the median, and nine in ten by under 70."}, "notes": ["BoltzTraP2 interpolated the bands from 155 k-points that symmetry leaves distinct, and misses further points near the edges by about 1 meV.", "Each mass is that of one parabolic band with as many electrons and the same conductivity or Seebeck coefficient.", "The values without an axis are for grains of all orientations side by side.", "While one sign of carrier conducts, the coefficient depends on how the relaxation time changes with energy, and not on its length. The second set of values has scattering in proportion to the density of states, which in doped crystals missed measurements by more, nearly always falling short, and sometimes had the wrong sign.", "Doping only moves the Fermi level in the static crystal's bands, which is crude at 10²¹ per cm³. Phonon drag and polarons are left out, and whether the crystal can be so doped or so heated isn't calculated."], "caution": "Some of these results are doubtful; see the notes after them.", "values": {"net_doping_per_cm3": [1e+18, 1e+19, 1e+20, 1e+21], "seebeck_coefficient_microvolt_per_K": {"300 K": [-334, -153, -43, null], "600 K": [-426, -234, -84, null], "900 K": [-483, -288, -123, null]}, "seebeck_coefficient_with_scattering_by_density_of_states_microvolt_per_K": {"300 K": [-282, -112, -22, null], "600 K": [-372, -184, -45, null], "900 K": [-424, -231, -68, null]}, "seebeck_coefficient_by_axis_microvolt_per_K": {"a": {"300 K": [-335, -154, -44, null], "600 K": [-428, -236, -87, null], "900 K": [-486, -292, -128, null]}, "b": {"300 K": [-331, -150, -39, null], "600 K": [-420, -228, -76, null], "900 K": [-473, -278, -109, null]}, "c": {"300 K": [-335, -154, -44, null], "600 K": [-427, -236, -86, null], "900 K": [-485, -291, -125, null]}}, "conductivity_over_relaxation_time_1e18_per_ohm_m_s": {"300 K": [0.097, 0.95, 8.4, null], "600 K": [0.092, 0.91, 8.2, null], "900 K": [0.087, 0.86, 7.9, null]}, "conductivity_over_relaxation_time_by_axis_1e18_per_ohm_m_s": {"a": {"300 K": [0.12, 1.2, 11, null], "600 K": [0.12, 1.2, 11, null], "900 K": [0.11, 1.1, 11, null]}, "b": {"300 K": [0.073, 0.71, 5.7, null], "600 K": [0.067, 0.66, 5.5, null], "900 K": [0.062, 0.61, 5.2, null]}, "c": {"300 K": [0.093, 0.91, 8.2, null], "600 K": [0.089, 0.88, 8.1, null], "900 K": [0.085, 0.84, 7.8, null]}}, "undoped_seebeck_coefficient_microvolt_per_K": {"900 K": -797}, "undoped_seebeck_coefficient_with_scattering_by_density_of_states_microvolt_per_K": {"900 K": -1016}, "undoped_seebeck_coefficient_by_axis_microvolt_per_K": {"a": {"900 K": -840}, "b": {"900 K": -690}, "c": {"900 K": -822}}, "undoped_conductivity_over_relaxation_time_1e18_per_ohm_m_s": {"900 K": 7.9e-05}, "undoped_conductivity_over_relaxation_time_by_axis_1e18_per_ohm_m_s": {"a": {"900 K": 0.0001}, "b": {"900 K": 5.9e-05}, "c": {"900 K": 7.7e-05}}, "undoped_carriers_of_each_sign_per_cm3": {"900 K": 800000000000000.0}, "fermi_level_above_the_conduction_band_bottom_eV": {"300 K": [-0.03, 0.05, 0.25, null], "600 K": [-0.12, 0.01, 0.24, null], "900 K": [-0.24, -0.05, 0.22, null]}, "conductivity_mass_in_electron_masses": {"300 K": [0.29, 0.3, 0.34, null], "600 K": [0.31, 0.31, 0.34, null], "900 K": [0.32, 0.33, 0.36, null]}, "seebeck_mass_in_electron_masses": {"300 K": [0.29, 0.29, 0.31, null], "600 K": [0.3, 0.3, 0.32, null], "900 K": [0.31, 0.31, 0.33, null]}, "highest_power_factor_over_relaxation_time_1e10_W_per_m_K2_s": {"300 K": 2.2, "600 K": 6.3, "900 K": 15}, "doping_at_that_power_factor_per_cm3": {"300 K": 1e+19, "600 K": 4e+20, "900 K": 4e+20}, "seebeck_coefficient_at_that_power_factor_microvolt_per_K": {"300 K": -130, "600 K": -51, "900 K": -76}, "with_a_coefficient_of_at_least_100_microvolt_per_K": {"highest_power_factor_over_relaxation_time_1e10_W_per_m_K2_s": {"600 K": 6.3, "900 K": 12}, "doping_at_that_power_factor_per_cm3": {"600 K": 4e+19, "900 K": 2e+20}, "seebeck_coefficient_at_that_power_factor_microvolt_per_K": {"600 K": -132, "900 K": -101}}, "gap_of_these_bands_eV": 1.8}, "structure": {"cell": {"a": 6.735, "b": 6.992, "c": 3.282}, "sites": [["Bi", "2a", 0, 0, 0], ["Sc", "2c", 0.5, 0, 0.5], ["O", "4g", 0.3059, 0, 0], ["O", "4j", 0, 0.1952, 0.5]], "relaxed_in": "r²SCAN", "starting_structure": "a calculated one from the Alexandria database"}, "ground_state": {"method": "r²SCAN", "program": "dft", "energy_above_hull_meV_per_atom": 22, "magnetic_order": "none"}, "notes_on_the_results": {"notes": ["The bands are r²SCAN's, corrected by a fit to HSE06's own levels at 70 k-points. Near the edges the fit misses a point that is left out of it by about 6 meV, on average.", "The bands have a gap of 1.80 eV, against a gap of 0.78 eV in r²SCAN with spin–orbit coupling.", "Within 0.3 eV of their bottom, the conduction bands have minima at Γ (one valley).", "The undoped values hang on the gap, and the coefficient above all on the assumption that electrons and holes have the same relaxation time. At 900 K they hold only for a perfect crystal, since a real one's defects can outnumber so few carriers. At 900 K the coefficient can be tens of μV/K off, since the sums count no state over 18 kT from the Fermi level. At 300 and 600 K the gap is too wide for the sums to give them.", "A null Seebeck coefficient at one doping is where the Fermi level would lie over 0.5 eV beyond the gap, which wasn't calculated.", "The highest power factor is sought among the dopings of 10¹⁷ to 10²¹ per cm³ that give the coefficient the carriers' own sign, and leave the Fermi level within 0.5 eV of the gap. At 600 and 900 K it is still rising at one of those limits. At 600 and 900 K its coefficient is under 100 μV/K in size, so the carriers' own conduction of heat would leave a poor thermoelectric.", "The remaining notes are on the crystal's structure and ground state.", "At its size, the gap in r²SCAN is typically 20 to 40% too narrow, by our tests, and can be under half the real one."]}, "run_times": {"this_property": ["r²SCAN+SOC single point with band energies, 2 runs (6 atoms, 216 k-points): 5 s (bands at 53 k-points) and 9 s (bands at 97 k-points) on 16 vCPUs (AMD EPYC).", "r²SCAN+SOC single point with band energies, 3 runs (6 atoms, 216 k-points): from 11 s (bands at 4 k-points) to 23 s (bands at 25 k-points) on 4 vCPUs (AMD EPYC), summing to 54 s.", "Gaussian-process model of a hybrid's correction to the bands, 3 runs: 1 s each on 4 vCPUs (AMD EPYC), summing to 3 s.", "HSE06+SOC single point with band energies, 2 runs (6 atoms, 105 k-points, light settings): 53 s (bands at 26 k-points) and 54 s (bands at 20 k-points) on 16 vCPUs (AMD EPYC).", "BoltzTraP2, band interpolation and Boltzmann transport (6 atoms, 6 bands, 155 irreducible k-points): 4 s on 4 vCPUs (AMD EPYC).", "BoltzTraP2, band interpolation and search for valleys (6 atoms, 6 bands, 155 irreducible k-points): 2 s on 4 vCPUs (AMD EPYC).", "Together these used 36 vCPU-minutes."]}}